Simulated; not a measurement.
{"formula": "Pd2MnIn", "space_group": "Fm-3m", "property": "magnetic ground state among collinear orders", "method": {"name": "r²SCAN", "program": "dft", "known_error": "On metals of V to Ni other than oxides and halides in our tests, it told rightly whether a magnet has a net moment or is an antiferromagnet in 82 of 96, made strong magnets' net moments 14% too large on average, and gave moments to 13 of 22 that have no magnetic order."}, "notes": ["The moments are spins alone, and a site's is that within a sphere whose radius is about 0.4 of its atom's shortest bond.", "Moments that are too large can reverse the polarisation's sign, as they do in iron.", "In our tests r²SCAN made most magnetic metals' net moments too large, a few by over half. A weak moment can be several times too large, and even a large one may not be real."], "caution": "Some of these results are doubtful; see the notes after them.", "values": {"magnetic_order": "ferromagnetic", "kind_of_order_is_decided_in_this_method": true, "net_moment_μB_per_formula_unit": 4.44, "magnetisation_T": 0.8, "site_moments_μB": {"Pd": 0.11, "Mn": 4.22}, "spin_polarisation_at_fermi_level_percent": -18, "list_of_orders": [{"order": "parallel spins", "energy_meV_per_magnetic_atom": 0}, {"order": "spins opposed in half of the Mn–Mn pairs at 4.51 Å and all at 6.38 Å", "energy_meV_per_magnetic_atom": 3.5}, {"order": "spins opposed in 2/3 of the Mn–Mn pairs at 4.51 Å and 1/3 at 6.38 Å", "energy_meV_per_magnetic_atom": 4.2}, {"order": "spins opposed in 2/3 of the Mn–Mn pairs at 4.51 Å and none at 6.38 Å", "energy_meV_per_magnetic_atom": 25}]}, "measured": ["The measured magnetic order is antiferromagnetic, with ferromagnetic (111) planes that alternate in direction, by neutron diffraction, on a chemically ordered alloy, at low temperature (Webster and Tebble, Philosophical Magazine, 1967).", "The measured ordered moment of its Mn atoms is 4.3 μB, by neutron diffraction (Webster and Tebble, Philosophical Magazine, 1967).", "A real order can be non-collinear, or repeat over a longer distance than any of the few arrangements that are calculated.", "An ordered moment that is measured by neutrons includes the orbital part, and in an antiferromagnet is lowered by zero-point fluctuations of the spins, while a calculated one is the spin within a sphere.", "Measured: ordered moment 4.3 μB (cubic, for Mn, 4.2 K)."], "structure": {"cell": {"a": 6.376}, "sites": [["Pd", "8c", 0.25, 0.25, 0.25], ["Mn", "4a", 0, 0, 0], ["In", "4b", 0.5, 0.5, 0.5]], "relaxed_in": "r²SCAN", "starting_structure": "a calculated one from the Materials Project"}, "ground_state": {"method": "r²SCAN", "program": "dft", "energy_above_hull_meV_per_atom": 0}, "notes_on_the_results": {"notes": ["By their coarse meshes of k-points, the list's energies can be several meV off.", "The polarisation is averaged over about 0.1 eV, and is negative since it favours the minority spin.", "This is the lowest state found from five collinear starts. The list's distances and energies, per Mn, are from rougher runs with fewer k-points, on the structure relaxed from parallel spins. With the full k-points, and relaxed only where that promised a gain, the best other state of short period lies 8.2 meV per Mn higher. An order that turns over less often, as with two layers up and two down, lies closer to parallel spins, at +4.8 meV per Mn with the full k-points, but isn't counted as the best other state. The list leaves out further states, from +27 up."]}}